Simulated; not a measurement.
{"formula": "Ca4AuBi", "space_group": "P2_1/m", "property": "optical response and colour of a metal", "method": {"name": "r²SCAN", "program": "dft", "known_error": "In our tests on 21 metals, its reflectance near 633 nm missed the measured one by 4 percentage points in the median, but by 19 to 28 in copper, TiN and AuAl₂, and in an earlier test by 38 in VN."}, "notes": ["The spectrum is that of independent particles, without local fields or spin–orbit coupling. The free electrons' damping isn't calculated, but taken as 0.1 eV. The transitions between bands are smeared by 0.1 eV, and their lifetimes, which would smooth peaks and dips, are left out.", "A reflectance is a flat surface's at normal incidence, and the colour is that of its mirror reflection in daylight. They and ε are means over polarisations. The film is free-standing and has that mean ε, and the sunlight is AM1.5G. The sphere is far smaller than the wavelength, and a value for a range is a mean over photon energy. The dip is the lowest clear local minimum from 390 to 750 nm, and its place is only rough.", "The lowest plasmon is taken as the first energy at which ε₁ rises through zero with an ε₂ under 2, or under 5 if that zero is sharp. The strongest peak of energy loss can lie far higher. Over 8 eV ε₁ often grazes zero, so the plasmon can be many eV wide, and another zero could have counted. Its energy hasn't been tested against measurement."], "caution": "The crystal's structure or ground state is in some doubt; see the notes after the results.", "values": {"unscreened_plasma_energy_of_free_electrons_eV": 1.79, "least_unscreened_plasma_energy_over_polarisations_eV": 1.41, "polarisation_of_plasmon_and_onset": "in the direction in which the crystal conducts best", "lowest_plasmon_eV": 10.67, "interband_onset_eV": null, "reflectance_percent": {"450 nm": 42, "550 nm": 39, "633 nm": 45, "650 nm": 45}, "permittivity_at_633_nm": {"ε1": -0.68, "ε2": 11}, "dip_in_reflectance": {"wavelength_nm": 540, "reflectance_percent": 39}, "interband_ε2": {"0.5 eV": 42, "0.75 eV": 33, "1 eV": 23, "1.25 eV": 22, "1.5 eV": 19, "2 eV": 11, "3 eV": 9.6, "5 eV": 5.1}, "plasmonic_quality_−ε1/ε2_at_633_nm": 0.06, "colour_CIELAB": {"L*": 70, "a*": 4, "b*": -1, "C*": 5}, "sunlight_absorbed_by_an_opaque_piece_percent": 50, "daylight_through_a_10_nm_film_percent": 41, "width_of_hyperbolic_range_eV": 0.0, "absorption_of_a_small_sphere_in_water_um2_per_um3": {"400 to 700 nm": 24, "700 to 1350 nm": 7.8}, "mean_interband_ε2_from_800_to_2500_nm": 27}, "structure": {"cell": {"a": 5.722, "b": 7.286, "c": 8.977, "beta": 98.07}, "sites": [["Ca", "2e", 0.1469, 0.25, 0.0644], ["Ca", "2e", 0.7946, 0.25, 0.6329], ["Ca", "4f", 0.3371, 0.5088, 0.756], ["Au", "2e", 0.6394, 0.25, 0.9562], ["Bi", "2e", 0.2405, 0.25, 0.4309]], "relaxed_in": "r²SCAN", "starting_structure": "a calculated one from the Alexandria database"}, "ground_state": {"method": "r²SCAN", "program": "dft", "energy_above_hull_meV_per_atom": 89, "magnetic_order": "none"}, "notes_on_the_results": {"notes": ["The free electrons' plasma energy is 1.79 eV (2.2 along b, 1.7 at 6° from a and 1.4 nearly perpendicular to the ab plane). The plasmon is given for light polarised in the direction in which the crystal conducts best. That polarisation's ε₁ first rises through zero at 1.18 eV, but with an ε₂ of 16 that is too damped to count as a plasmon. The lowest zero that is sharp, or has little loss, is the plasmon at 10.67 eV.", "For light polarised in the direction in which the crystal conducts best, the ε₂ of the transitions between bands is already over 1 at 0.3 eV, the lowest energy that is looked at, so no onset is given. A clear window, in which it stays under 1 just above the plasmon, is looked for only where the plasmon lies under 5 eV.", "At 633 nm, by axis, ε is −2.9 + 13i at 47° from c, −0.49 + 8.5i along b and 1.3 + 11i at 39° from a. Depending on the polarisation, the reflectance runs from 41 to 51%, a contrast of 10 points.", "The absorption of a small sphere of it in water has no strong, clear peak between 0.5 and 5 eV, but rises to 77 μm² per μm³ by 5 eV. The sphere's plasmon needs ε₁ near −3.5 and a small ε₂.", "From 3.26 eV to 5.25 eV, ε₁ is negative for one polarisation and positive for another, and that is the widest of several such stretches. But to count as hyperbolic it has to be larger in size than ε₂ in both, and no such range is 0.05 eV wide. Within that stretch it comes nearest at 4.72 eV, where ε is −1.4 + 4.4i along a and 1.7 + 4.8i perpendicular to the ab plane.", "The remaining notes are on the crystal's structure and ground state.", "Started from a learned potential's guess instead, DFT relaxes the crystal into another form, with space group P2_1/m and 32.78 Å³ per atom, which is 15 meV per atom lower, and which the energy above the hull doesn't count."]}, "run_times": {"this_property": ["r²SCAN single point with independent-particle optics (12 atoms, 180 k-points, 215 bands, k·p interpolation between the k-points): 78 s on 16 vCPUs (AMD EPYC)."]}}